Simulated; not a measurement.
{"series": "Displacing an atom A, bonded to 6 X, in crystals AX2 of the 2H structure, with the kick's direction fixed (random direction 6, along [−1 0.73 0.27 −0.02], 55° from pointing at a bonded neighbour)", "what_changes": "the crystal", "about": "These values are gathered from the members' own records, and the series may have further members that aren't given here. A pair of members is compared in the methods that have both. The methods disagree on it if two put it in opposite orders, each by more than any stated margin, and it's otherwise too close to tell if one is within that margin. Signs are counted likewise. A percentage is null where the mean size is within the margin. Agreement between methods doesn't show that they're right.", "quantities": [{"quantity": "the threshold displacement energy for any lasting damage, in eV", "methods_and_checks": ["Molecular dynamics in r²SCAN, in VASP, from rest, in cells of about 140 to 200 atoms. The damage may be among any of the crystal's elements, and not only the struck one. In crystals of this sort these thresholds haven't been checked against measurements. In oxides, the same method's least thresholds for O came out 60% and 72% under two measured ones."], "members": [{"member": "Mo in MoS2", "note": "This is the bulk crystal, in which the next layer stops an atom that would leave a monolayer.", "r²SCAN": 41.0}, {"member": "W in WS2", "note": "This is the bulk crystal, in which the next layer stops an atom that would leave a monolayer. At 51.4 eV an atom ends 0.81 bonds from its own site, close to where that site would count as empty or not, so the threshold for a vacancy may rest on our choice of that limit.", "r²SCAN": 49.1}, {"member": "W in WSe2", "note": "This is the bulk crystal, in which the next layer stops an atom that would leave a monolayer. At 42.8 eV a site would count as empty if an atom could fill one only from 0.05 bonds nearer, so the threshold for a vacancy may rest on our rule for an empty site. At 51.4 eV a site of W is filled only by an atom of Se that is 0.48 bonds from it, and could also be called empty, so the threshold for a vacancy may rest on our rule for an empty site. At 56.3 eV a site of W is filled only by an atom of Se that is 0.48 bonds from it, and could also be called empty, so the threshold for a vacancy may rest on our rule for an empty site.", "r²SCAN": 41.0}]}, {"quantity": "the threshold displacement energy for a vacancy and an interstitial, in eV", "methods_and_checks": ["Molecular dynamics in r²SCAN, in VASP, from rest, in cells of about 140 to 200 atoms. The damage may be among any of the crystal's elements, and not only the struck one. In crystals of this sort these thresholds haven't been checked against measurements. In oxides, the same method's least thresholds for O came out 60% and 72% under two measured ones."], "members": [{"member": "Mo in MoS2", "note": "This is the bulk crystal, in which the next layer stops an atom that would leave a monolayer.", "r²SCAN": 41.0}, {"member": "W in WS2", "note": "This is the bulk crystal, in which the next layer stops an atom that would leave a monolayer. At 51.4 eV an atom ends 0.81 bonds from its own site, close to where that site would count as empty or not, so the threshold for a vacancy may rest on our choice of that limit.", "r²SCAN": 49.1}, {"member": "W in WSe2", "note": "This is the bulk crystal, in which the next layer stops an atom that would leave a monolayer. At 42.8 eV a site would count as empty if an atom could fill one only from 0.05 bonds nearer, so the threshold for a vacancy may rest on our rule for an empty site. At 51.4 eV a site of W is filled only by an atom of Se that is 0.48 bonds from it, and could also be called empty, so the threshold for a vacancy may rest on our rule for an empty site. At 56.3 eV a site of W is filled only by an atom of Se that is 0.48 bonds from it, and could also be called empty, so the threshold for a vacancy may rest on our rule for an empty site.", "r²SCAN": 59.0}]}, {"quantity": "the energy stored in the relaxed damage that the weakest damaging kick leaves, in eV", "methods_and_checks": ["Single points in VASP, without spin, on the damage that r²SCAN's molecular dynamics left, relaxed in r²SCAN. The members' damage may be of different kinds. These energies haven't been checked against measurements."], "members": [{"member": "Mo in MoS2", "note": "This is the bulk crystal, in which the next layer stops an atom that would leave a monolayer.", "r²SCAN": 9.2, "PBEsol": 8.89, "RPBE": 8.94, "HSE06": 9.83}, {"member": "W in WS2", "note": "This is the bulk crystal, in which the next layer stops an atom that would leave a monolayer. At 51.4 eV an atom ends 0.81 bonds from its own site, close to where that site would count as empty or not, so the threshold for a vacancy may rest on our choice of that limit.", "r²SCAN": 13.58, "PBEsol": 13.18, "RPBE": 13.36, "HSE06": 14.53}, {"member": "W in WSe2", "note": "This is the bulk crystal, in which the next layer stops an atom that would leave a monolayer. At 42.8 eV a site would count as empty if an atom could fill one only from 0.05 bonds nearer, so the threshold for a vacancy may rest on our rule for an empty site. At 51.4 eV a site of W is filled only by an atom of Se that is 0.48 bonds from it, and could also be called empty, so the threshold for a vacancy may rest on our rule for an empty site. At 56.3 eV a site of W is filled only by an atom of Se that is 0.48 bonds from it, and could also be called empty, so the threshold for a vacancy may rest on our rule for an empty site.", "r²SCAN": 10.26, "PBEsol": 9.73, "RPBE": 9.88, "HSE06": 10.76}], "agreement": {"margin": 0.2, "all methods": {"on_each_member's_sign": {"agree": 3, "disagree": 0}, "on_each_pair's_order": {"agree": 3, "disagree": 0}}, "PBEsol against r²SCAN": {"on_each_member's_sign": {"agree": 3, "disagree": 0}, "on_each_pair's_order": {"agree": 3, "disagree": 0}, "mean_difference": -0.413, "mean_absolute_difference_as_percent_of_the_mean_size": 3.8, "mean_absolute_difference_in_changes_between_members_as_percent_of_their_mean_size": 5.0}, "RPBE against r²SCAN": {"on_each_member's_sign": {"agree": 3, "disagree": 0}, "on_each_pair's_order": {"agree": 3, "disagree": 0}, "mean_difference": -0.287, "mean_absolute_difference_as_percent_of_the_mean_size": 2.6, "mean_absolute_difference_in_changes_between_members_as_percent_of_their_mean_size": 3.7}, "HSE06 against r²SCAN": {"on_each_member's_sign": {"agree": 3, "disagree": 0}, "on_each_pair's_order": {"agree": 3, "disagree": 0}, "mean_difference": 0.693, "mean_absolute_difference_as_percent_of_the_mean_size": 6.3, "mean_absolute_difference_in_changes_between_members_as_percent_of_their_mean_size": 10.3}}}]}